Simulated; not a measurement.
{"formula": "Zr5CuGe3", "space_group": "P6_3/mcm", "property": "electric field gradients and quadrupole couplings", "method": {"name": "r²SCAN", "program": "dft", "known_error": "In our tests on 74 crystals, 83 quadrupole couplings of various elements lay typically 10% from the measured ones, and within 25% four times in five, though small ones can be far off."}, "notes": ["The gradients are for atoms at rest. Vzz is the tensor's principal value of largest size. A coupling is the size of eQVzz/h, for the isotope's tabulated quadrupole moment Q (Stone, IAEA, INDC(NDS)-0833, 2021). A site's number counts its element's sites in the structure's order."], "caution": "Some of these results are doubtful; see the notes after them.", "values": {"sites": {"Zr1": {"Vzz_1e21_V_per_m2": 3.72, "asymmetry": 0.0, "isotope": "91Zr", "quadrupole_coupling_size_MHz": 15.9, "highest_NQR_line_MHz": 4.76}, "Zr2": {"Vzz_1e21_V_per_m2": -3.1, "asymmetry": 0.45, "isotope": "91Zr", "quadrupole_coupling_size_MHz": 13.2, "highest_NQR_line_MHz": 3.82}, "Cu": {"Vzz_1e21_V_per_m2": -1.53, "asymmetry": 0.0, "Vzz_axis": "along c (towards a neighbouring Cu)", "isotope": "63Cu", "quadrupole_coupling_size_MHz": 8.12, "highest_NQR_line_MHz": 4.06}, "Ge": {"Vzz_1e21_V_per_m2": 5.01, "asymmetry": 0.72, "isotope": "73Ge", "quadrupole_coupling_size_MHz": 23.7, "highest_NQR_line_MHz": 3.78}}}, "structure": {"cell": {"a": 8.258, "c": 5.689}, "sites": [["Zr", "4d", "1/3", "2/3", 0], ["Zr", "6g", 0.2736, 0, 0.25], ["Cu", "2b", 0, 0, 0], ["Ge", "6g", 0.6193, 0, 0.25]], "relaxed_in": "r²SCAN", "starting_structure": "a guess, made by putting other elements into another crystal's structure, and relaxing or resizing it with learned potentials"}, "ground_state": {"method": "r²SCAN", "program": "dft", "energy_above_hull_meV_per_atom": 49, "magnetic_order": "none"}, "notes_on_the_results": {"notes": ["By Löwdin's projections, Cu's d orbitals hold 9.66 electrons, and dxy + dx²−y² − (dxz + dyz)/2 − dz² is +0.02, with z along the axis of Vzz. These counts move charge from anions to cations, so they compare only between sites with like neighbours, and to about 0.03 electron. A positive imbalance makes Vzz more positive, but uneven p orbitals, which aren't counted, often outweigh it.", "At Zr1, Zr2 and Ge, a coarser mesh of k-points may change the gradient by up to a quarter, or by 0.04 × 10²¹ V/m² where it is small."]}, "run_times": {"this_property": ["r²SCAN single point with electric field gradients (18 atoms, 704 k-points): 27 s on 16 vCPUs (Intel Xeon).", "r²SCAN single point with electric field gradients (18 atoms, 324 k-points): 41 s on 4 vCPUs (Intel Xeon).", "r²SCAN single point (18 atoms, 324 k-points): 72 s on 4 vCPUs (Intel Xeon).", "Together these used 15 vCPU-minutes."]}}